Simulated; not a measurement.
{"formula": "CuTiF6", "space_group": "P-1", "property": "magnetic ordering temperature, exchange couplings and magnons", "method": {"name": "r²SCAN+U (U = 3 eV on Cu and 1.4 eV on Ti) fit to collinear orders' energies, with a classical Monte Carlo", "program": "The DFT code and UppASD 6.0.2", "known_error": "Our tests had too few crystals with such spins to give its error."}, "notes": ["These values belong to the calculated collinear order, which may well not be the real one, and another order would have others.", "The couplings are from the energies of collinear orders, with the relaxed crystal held. 17 runs were made, in cells of up to 32 atoms. The k-meshes have 24 to 60 points.", "The Curie–Weiss temperature is much rougher than an ordering temperature, and can have the wrong sign where couplings compete.", "With the same couplings, quantum spins S would have mean-field and Curie–Weiss temperatures (S + 1)/S times as large as these classical ones.", "With a U the couplings and magnons may still be too strong. Classical spins order too low, which can hide that in the temperature.", "The remaining notes are on the crystal's structure and ground state.", "In our tests on five chlorides and bromides, the gap in r²SCAN with a U was up to 1.5 eV too narrow. We have tested no fluoride, whose gap may be several eV too narrow.", "r²SCAN+U can choose the wrong magnetic order, or give one to a crystal that really has none.", "With a U, an order of the d orbitals can distort a crystal far more than it really does."], "caution": "Some of these results are doubtful; see the notes after them.", "values": {"neel_temperature_K": null}, "structure": {"cell": {"a": 5.038, "b": 5.095, "c": 5.32, "alpha": 91.82, "beta": 116.54, "gamma": 119.06}, "sites": [["Cu", "1a", 0, 0, 0], ["Ti", "1g", 0, 0.5, 0.5], ["F", "2i", 0.1103, 0.8608, 0.7486], ["F", "2i", 0.1202, 0.7372, 0.2644], ["F", "2i", 0.4716, 0.6214, 0.7373]], "relaxed_in": "r²SCAN+U (U = 3 eV on Cu and 1.4 eV on Ti)", "starting_structure": "a calculated one from the Open Quantum Materials Database"}, "ground_state": {"method": "r²SCAN+U", "program": "dft", "energy_above_hull_meV_per_atom": 0, "magnetic_order": "antiferromagnetic"}, "notes_on_the_results": {"notes": ["Without a U, this fit gave KCuF₃ five times its measured temperature, so with spins on Cu none of the figures below is given as a value.", "They are fitted to E = −Σ J e·e over pairs of unit vectors, so a positive J favours parallel spins. There are 7 couplings, out to 7.2 Å, which take in those of longer bonds. The fit misses the energies by 0.00 meV per spin, where those energies span 0.81 meV per spin. The spins are Cu 1.0 μB, by the orders' net moments.", "The chief couplings in meV, each with the first atom's number of such neighbours and how their spins lie: Cu–Cu −0.03 (2 at 5.04 Å, opposed), −0.05 (2 at 5.10 Å, opposed), −0.02 (2 at 5.14 Å, parallel), 0.00 (2 at 5.32 Å, parallel), 0.00 (2 at 5.39 Å, parallel), 0.00 (2 at 5.45 Å, opposed), −0.32 (2 at 7.25 Å, opposed).", "All of one atom's couplings add up to: Cu +0.77 meV. In such a sum each counts as positive where it favours this order. In the model, parallel spins lie 0.81 meV per spin above this order, with the structure held.", "Cooled in UppASD, the model ends in a spiral or canted state, under 0.01 meV per spin below this order. That gain is 0.2% of the cooled state's energy. In that state the Cu–Cu pairs at 5.04 Å that are opposed in this order have a mean cosine of −0.73, and the Cu–Cu pairs at 5.14 Å that are parallel in this order have a mean cosine of +0.42. The gain is under twice what the fit misses its own energies by, so it doesn't show which state is really lower.", "In a classical Monte Carlo (UppASD) the cooled state orders at 1.2 K, against 3.0 K in mean field. That state isn't the collinear order that was calculated. In one direction the order has next to no stiffness, so the Monte Carlo's figure depends much on the shape of the sample that was simulated, and isn't given as a value. The Curie–Weiss temperature is −3.3 K for these classical spins.", "The remaining notes are on the crystal's structure and ground state.", "The crystal's relaxation began in space group R-3 with 8 atoms in the primitive cell, and didn't keep that symmetry."]}, "run_times": {"this_property": ["r²SCAN+U single point, 17 runs (spin-polarised): from 11 s (16 atoms, 60 k-points) to 25 s (32 atoms, 30 k-points) on 16 vCPUs (AMD EPYC), summing to 5.0 min.", "UppASD, classical Heisenberg Monte Carlo temperature scan with the model's ground state and spin waves (2 spins and 14 couplings per cell, supercells of some thousands of spins): 1.9 min on 16 vCPUs (AMD EPYC).", "Together these used 1.8 vCPU-hours."]}}